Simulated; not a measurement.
{"fragment": "N2", "formula": "N2", "face": "CoSi(100)", "about": "Part of a network of reactions for the thermal atomic layer deposition of CoSi on itself. The slab was cut from the crystal at rev-vdW-DF2's lattice (a = 4.419 Å), and is 7.5 Å thick, with its lowest 50% of atoms held and Co and Si outermost. In rev-vdW-DF2 it had the lowest surface energy, by only 1 to 3%, of 29 endings of 6 low-index faces that aren't polar, each in its smallest cell, at chemical potentials midway between those of the film's equilibria with its two neighbouring solids. In rev-vdW-DF2's tests of this slab with Cl, CO and an adatom, a finer k-mesh than the energies' moved an energy of adsorption by up to 0.008 eV (0.5%), a wider cell (where the site was the same) by 0.005 eV (0.3%), and more held layers by 0.01 eV (0.7%), where the percentages are of those energies' mean size. The clean slab has no moment in rev-vdW-DF2, but r²SCAN+rVV10 has a magnetic state that is 20 meV an atom lower, which isn't used.", "method": "Plane-wave PAW DFT. rev-vdW-DF2 made the structures and vibrations, from starts that learned potentials proposed, and r²SCAN+rVV10, optB88-vdW and RPBE are single points on those structures. optB88-vdW is close kin to rev-vdW-DF2, so their agreement shows little, and RPBE has no dispersion, so it binds large fragments too weakly. A star marks what is adsorbed. Each fragment is alone in its cell on a clean face, where a film that grows is crowded and rough. Energies are electronic, with no zero-point energy unless they say so. The slab is Co48Si48, with its lowest 48 atoms held, in a cell of 1.17 nm² by 25 Å, with a dipole correction. Its k-mesh is 2×2 shifted for structures and 3×3 for energies, which are extrapolated from a Gaussian smearing of 0.2 eV. Each energy had a search for lower electronic states. rev-vdW-DF2's also tested for a magnet, and the other methods have spin only where it found one. Free molecules and solids were relaxed in rev-vdW-DF2 too, in cells and meshes of their own, and each method has one cutoff for them and the slab. Atoms count as bonded within 1.22 times the sum of their covalent radii plus 0.1 Å, and hollows of different stacking aren't told apart. Wavenumbers are with the slab held still, so by the reduced mass the stretch of a bond to one of its atoms is too low, by up to about half where that atom is much the lighter.", "search": "The learned potential PET-MAD relaxed 40 starts, which were made by docking it at random sites. It then tried 16 changes to the lowest. Another learned potential relaxed 48 more starts. DFT relaxed 2 of the proposed structures.", "known_errors": ["Against 9 binding energies of H, O and small molecules on Ru, Rh and Ir, derived from measurements, the mean absolute error was 0.33 eV (29% of the mean size) in rev-vdW-DF2, 0.49 (43%) in r²SCAN+rVV10, 0.33 (29%) in optB88-vdW and 0.29 (25%) in RPBE. In rev-vdW-DF2, all of them were too strong. RPBE's error is mostly that of NH₃ and two alkanes, which it binds too weakly or not at all. In rev-vdW-DF2, 7 differences between them of over 0.2 eV (0.61 on average) were 25% off, and 100% had the right sign. So rev-vdW-DF2 missed our pass mark (0.2 eV and 25%, with differences under 50% off and 85% right in sign). Trends between faces are barely tested. No measured case had a halogen, a precursor or a large ligand, or was on Mo or a compound.", "A random 75 early fragments were searched again, about three times as hard and from another seed. In rev-vdW-DF2 that found a state over 0.1 eV lower (3% of a mean formation energy) in 6 of them, by at most 0.8 eV. The larger ones among them had had about 50 to 65 starts on PET-MAD, where later ones have 112."], "adsorption_energy_eV": {"reaction": "N2(g) → N2*", "rev-vdW-DF2": -1.0, "r²SCAN+rVV10": -1.11, "optB88-vdW": -0.99, "RPBE": -0.6, "range": "0.51 eV, 55% of their mean size (0.12 eV without RPBE)", "signs": "agree"}, "formation_energy_eV": {"reaction": "2 NH3(g) → N2* + 3 H2(g)", "rev-vdW-DF2": 0.68, "r²SCAN+rVV10": 0.88, "optB88-vdW": 0.56, "RPBE": 1.01, "range": "0.45 eV, 58% of their mean size (0.32 eV without RPBE)", "signs": "agree"}, "desorption": {"about": "Whole, by detailed balance with an ideal gas, assuming that every collision sticks with no barrier, on 15 sites a nm². It may react sooner. The adsorbate's atoms vibrate harmonically on a rigid slab, with imaginary modes and those under 50 cm⁻¹ raised to that, which understates the entropy of what is loosely bound.", "°C": [200, 300, 400], "rev-vdW-DF2_zero_point_change_on_adsorbing_eV": 0.06, "free_energy_of_adsorption_at_10_Pa_eV": {"rev-vdW-DF2": [0.12, 0.34, 0.56], "r²SCAN+rVV10": [0.01, 0.23, 0.45], "optB88-vdW": [0.13, 0.35, 0.57], "RPBE": [0.52, 0.74, 0.96]}, "log10_rate_constant_per_s": {"rev-vdW-DF2": [5.4, 7.1, 8.3], "r²SCAN+rVV10": [4.3, 6.2, 7.5], "optB88-vdW": [5.6, 7.2, 8.4], "RPBE": [9.7, 10.7, 11.3], "range": [5.4, 4.5, 3.8], "range_without_RPBE": [1.3, 1.0, 0.9]}}, "in_rev-vdW-DF2": {"bonded": "N to 1 Co", "bonds_to_the_slab_Å": {"N1–Co(s)": [1.81]}, "own_bonds_Å": {"N1–N2": 1.12}, "bader_charge_e": -0.25, "bader_charges_e": {"N1": -0.27, "N2": 0.02}, "work_function_eV": {"clean": 4.79, "with_it": 4.95}, "d_band_centre_of_the_bonded_atoms_when_clean_eV": -1.05, "largest_move_of_a_slab_atom_Å": 0.16, "wavenumbers_cm-1": "62 75 357 370 382 2152", "structure_Å": "N1 0.00 0.00 1.88; N2 0.09 0.13 2.99; Co(s) -0.11 -0.17 0.08"}, "run_times": ["a search for a fragment's poses with the learned potential PET-MAD (98 atoms): 240 s on 16 vCPUs (AMD EPYC).", "relaxations with a learned potential, and not DFT (98 atoms): 7 s on one shared H100.", "rev-vdW-DF2 relaxation of a slab, 3 runs (96 to 98 atoms): 26 to 162 s each on 16 vCPUs (AMD EPYC).", "rev-vdW-DF2 single point on a slab, with a search for lower electronic states, 3 runs (96 to 98 atoms): 18 to 720 s each on 16 vCPUs (AMD EPYC).", "r²SCAN+rVV10 single point on a slab, with a search for lower electronic states, 2 runs (96 to 98 atoms): 173 to 197 s each on 16 vCPUs (AMD EPYC).", "optB88-vdW single point on a slab, with a search for lower electronic states, 2 runs (96 to 98 atoms): 42 to 73 s each on 16 vCPUs (AMD EPYC).", "RPBE single point on a slab, with a search for lower electronic states, 2 runs (96 to 98 atoms): 36 to 53 s each on 16 vCPUs (AMD EPYC).", "rev-vdW-DF2 force constants of an adsorbate by finite differences in the DFT code (98 atoms): 271 s on 16 vCPUs (AMD EPYC)."]}